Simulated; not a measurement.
{"formula": "C14H10MnN6Ni", "space_group": "C2/m", "property": "magnetic ordering temperature, exchange couplings and magnons", "method": {"name": "r²SCAN+rVV10 fit to collinear orders' energies, with a classical Monte Carlo", "program": "The DFT code and UppASD 6.0.2", "known_error": "On insulators in our tests, it came within a quarter of the measured ordering temperature for 8 of 17, and was mostly too high."}, "notes": ["The couplings are from the energies of collinear orders, with the relaxed crystal held. 10 runs were made, in cells of up to 64 atoms. The k-meshes have 15 to 24 points.", "The Curie–Weiss temperature is much rougher than an ordering temperature, and can have the wrong sign where couplings compete.", "With the same couplings, quantum spins S would have mean-field and Curie–Weiss temperatures (S + 1)/S times as large as these classical ones.", "For Cr, Mn, Fe and Ni, r²SCAN's couplings are about 1.2 to 2.2 times too strong (judging by Alaei et al., arXiv:2504.15764). Classical spins order too low, which partly hides that in the temperature.", "The remaining notes are on the crystal's structure and ground state.", "Without a U, the gap in r²SCAN+rVV10 of a compound with moments on an open d shell can be several times too narrow.", "r²SCAN+rVV10 can choose the wrong magnetic order, or give one to a crystal that really has none."], "caution": "Some of these results are doubtful; see the notes after them.", "values": {"neel_temperature_K": null}, "structure": {"cell": {"a": 15.488, "b": 7.238, "c": 6.935, "beta": 107.54}, "sites": [["Mn", "2a", 0, 0, 0], ["Ni", "2d", 0, 0.5, 0.5], ["C", "4i", 0.1553, 0, 0.7805], ["C", "4i", 0.2077, 0, 0.1279], ["C", "4i", 0.2427, 0, 0.7666], ["C", "4i", 0.2969, 0, 0.127], ["C", "4i", 0.3153, 0, 0.9433], ["C", "8j", 0.0277, 0.322, 0.341], ["N", "4i", 0.1379, 0, 0.9584], ["N", "8j", 0.0424, 0.21, 0.235], ["H", "4i", 0.097, 0, 0.6461], ["H", "4i", 0.1902, 0, 0.2679], ["H", "4i", 0.2539, 0, 0.6197], ["H", "4i", 0.3512, 0, 0.2694], ["H", "4i", 0.3844, 0, 0.9376]], "relaxed_in": "r²SCAN+rVV10", "starting_structure": "a measured one from the Crystallography Open Database"}, "ground_state": {"method": "r²SCAN+rVV10", "program": "dft", "energy_above_hull_meV_per_atom": 228, "magnetic_order": "antiferromagnetic"}, "notes_on_the_results": {"notes": ["The fit is too poor for any of the figures below to be given as a value. Such a misfit comes from couplings of more than two spins, from orbitals that are filled differently in different orders, or from longer couplings than could be fitted.", "They are fitted to E = −Σ J e·e over pairs of unit vectors, so a positive J favours parallel spins. There are 3 couplings, out to 8.5 Å, which take in those of longer bonds. Of the couplings, 1 is too small to tell from none, and taken as none. The fit misses the energies by 0.13 meV per spin, where those energies span 1.3 meV per spin. The spins are Mn 5.0 μB, by the orders' net moments.", "The chief couplings in meV, each with the first atom's number of such neighbours and how their spins lie: Mn–Mn −0.47 (2 at 6.93 Å, opposed), −0.07 (4 at 8.55 Å, opposed).", "All of one atom's couplings add up to: Mn +1.24 meV. In such a sum each counts as positive where it favours this order. In the model, parallel spins lie 1.2 meV per spin above this order, with the structure held.", "In the model this order is stable against every small turn, so no spiral, canting or other order lies lower.", "In a classical Monte Carlo (UppASD) it orders at 2.7 K, against 4.8 K in mean field. The Curie–Weiss temperature is −4.8 K.", "Magnons, by UppASD's linear spin-wave theory without anisotropy: their band is 0.50 meV wide, and long waves travel at 0.47 km/s in the fastest direction and 0.13 in the slowest.", "The remaining notes are on the crystal's structure and ground state.", "Its volume ends 7% smaller than in the measured structure from which it began. The calculation leaves out thermal and zero-point expansion."]}, "run_times": {"this_property": ["r²SCAN+rVV10 single point, 10 runs (64 atoms, spin-polarised): from 12 s (15 k-points) to 30 s (18 k-points) on 16 vCPUs (AMD EPYC), summing to 3.4 min.", "UppASD, classical Heisenberg Monte Carlo temperature scan with the model's ground state and spin waves (2 spins and 6 couplings per cell, supercells of some thousands of spins): 19 s on 16 vCPUs (AMD EPYC).", "Together these used 59 vCPU-minutes."]}}